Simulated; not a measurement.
{"formula": "CdZnSeS", "space_group": "P3m1", "property": "dielectric response", "method": {"name": "r²SCAN perturbation theory, at 0 K", "program": "dft", "known_error": "In our tests against measurements, in r²SCAN, electronic permittivities of main-group and closed-shell compounds were typically 4% too high (65 crystals), and static ones under 20 were 4% off (85, mostly measured at room temperature)."}, "notes": ["In our tests on crystals that have gaps under 1.5 eV and no Pb or Bi, the electronic permittivity was up to 40% off.", "The indices and the reflectance, at normal incidence, hold well below the gap and above the vibrations, and the polarisability is by Clausius and Mossotti's relation. A single permittivity is a mean over directions, and the single index and the reflectance follow from the mean electronic permittivity. The principal indices are listed lowest first, and the birefringence is their spread.", "Tensors have x along a and y in the plane of a and b, and a Born tensor is that of the atom at its site's listed position, with a row for each direction of the field.", "The listed frequencies are harmonic, at Γ and transverse, with each degenerate set given once. Stability away from Γ wasn't calculated.", "The static permittivity is for a cell that keeps its shape, so it leaves out any part from a piezoelectric strain.", "The remaining notes are on the crystal's structure and ground state.", "The gap in r²SCAN is typically 20 to 30% too narrow, by our tests."], "caution": "Some of these results are doubtful; see the notes after them.", "values": {"static_permittivity": 9.63, "electronic_permittivity": 6.01, "ionic_permittivity": 3.63, "refractive_index": 2.45, "principal_refractive_indices": [2.433, 2.433, 2.485], "birefringence": 0.052, "reflectance_below_the_gap": 0.177, "electronic_polarisability_Å3_per_formula_unit": 14.3, "static_permittivity_tensor": [[9.68, 0, 0], [0, 9.68, 0], [0, 0, 9.54]], "electronic_permittivity_tensor": [[5.92, 0, 0], [0, 5.92, 0], [0, 0, 6.18]], "born_charges_e": [{"site": "Cd", "mean": 2.1, "tensor": [[2.03, 0, 0], [0, 2.03, 0], [0, 0, 2.24]]}, {"site": "Zn", "mean": 2.13, "tensor": [[2.09, 0, 0], [0, 2.09, 0], [0, 0, 2.21]]}, {"site": "Se", "mean": -2.01, "tensor": [[-1.89, 0, 0], [0, -1.89, 0], [0, 0, -2.26]]}, {"site": "S", "mean": -2.22, "tensor": [[-2.23, 0, 0], [0, -2.23, 0], [0, 0, -2.19]]}], "infrared_active_frequencies_cm-1": [47, 162, 183, 208, 218, 278], "permittivity_that_each_adds": [0.01, 0.02, 1.06, 0.83, 1.45, 0.27], "other_optical_frequencies_cm-1": [], "highest_polar_longitudinal_frequency_cm-1": 305}, "structure": {"cell": {"a": 4.041, "c": 6.775}, "sites": [["Cd", "1a", 0, 0, 0], ["Zn", "1b", "1/3", "2/3", 0.4721], ["Se", "1b", "1/3", "2/3", 0.833], ["S", "1a", 0, 0, 0.3733]], "relaxed_in": "r²SCAN", "starting_structure": "a calculated one from the Materials Project"}, "ground_state": {"method": "r²SCAN", "program": "dft", "energy_above_hull_meV_per_atom": 87, "magnetic_order": "none"}, "notes_on_the_results": {"notes": ["The k-mesh may be coarse for the vibrations. It wasn't refined further, since a small error in their forces would change the static permittivity by under 4%.", "The least direct gap is only 1.15 eV in r²SCAN, whose gaps are usually too narrow, so the electronic permittivity and the figures that grow with it may be too large. In our tests r²SCAN's ε∞ was 7% above measurement in GaAs, but 29% in Cu₂O, whose band edge has d states.", "Of the 3.63 that the ions add to the mean permittivity, 1.45 comes from the vibration at 218 cm⁻¹ (kinetic energy 72% S and 28% Zn), 1.06 from that at 183 cm⁻¹ (62% Se and 37% Cd) and 0.83 from that at 208 cm⁻¹ (52% Se and 43% Zn). The polar vibrations' mean frequency, weighted by what each adds and taken over inverse squares, is 206 cm⁻¹.", "The lowest optical vibration's kinetic energy is 49% Zn, 24% Cd, 17% S and 10% Se, and the highest one's 86% S."]}, "run_times": {"this_property": ["r²SCAN DFPT Γ-point phonons, permittivity and Born charges with their ground state (4 atoms, 288 k-points, 1,125-point k-mesh for the density and further k-points of its own for the field's response): 34 s on 16 vCPUs (AMD EPYC)."]}}